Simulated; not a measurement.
{"material": "amorphous SiO₂/largely crystalline HfO₂ with an oxide layer of 50% Ac and 50% Ge", "family": "dipole layers between amorphous silica and largely crystalline hafnia", "design": {"dopant": "Ge", "codopant": "Ac", "share": 50}, "added_cations_1e14_per_cm2": {"Ac": 3.63, "Ge": 3.63}, "method": "Learned potentials made this structure. NEP89 quenched the two films, and PET-MAD relaxed them, and then, with every mass set to 25 u, melted the middle of the stack at 5000 K, held it at 3200 K for 4.5 ps, cooled it to 1400 K in 9 ps and then to 100 K, and relaxed it. r²SCAN at 500 eV (PAW, Γ point, dipole correction) then relaxed it for up to 12 steps, towards 0.12 eV/Å. Atoms tagged 0 stayed where the potentials put them, and those tagged 2 moved as one body. The undoped stacks' and crystalline oxides' values were calculated beforehand in the DFT code, with the same PAW files. A threshold shift is the vacuum step of a blank, which is the same stack with a layer of HfO₂, less this stack's.", "check_against_measurements": "This method missed its check: for six elements, differences between mean shifts were 0.32 V off, where 0.25 was allowed and predicting no change gives 0.44. That supports a large change's direction, and not its size. The other quantities are unchecked. No measured shift was compared for Ac. No measured shift was compared for Ge.", "limits": "There is no silicon channel, gate metal or fixed charge, and the layer was put at the interface by hand. The potentials have no explicit long-range electrostatics. PET-MAD's energies favour large dipoles more than r²SCAN's do, so it probably exaggerates differences between layers. The slab's free faces can set its gap. The melt's height is fixed by an assumed volume for each oxide, which the added thickness mostly repeats.", "note": "This is one small glass. Its step scatters from glass to glass by 0.6 to 1.2 V, depending on the layer, so only the mean of many is a prediction. A state's shares are as the DFT code divides it among the atoms, and another division would give other shares.", "zero_of_the_shifts": "The blank only adds HfO₂ to HfO₂, which should shift nothing, yet its vacuum step lies 0.26 ± 0.05 V from that of the stack with no layer, for an unknown cause. So the zero of these shifts is unsure by about that much, and those from the blank were mostly more negative than the measured ones.", "threshold_shift_of_all_cells_V": {"mean": -0.442, "standard_error": 0.082, "cells": 124, "mean_from_the_stack_with_no_layer": -0.177}, "r2SCAN": {"vacuum_step_hafnia_less_silica_eV": -0.609, "slab_gap_eV": 4.259, "highest_filled_state_shares": {"Si": 0.04, "O": 0.89, "Hf": 0.0, "Ac": 0.08, "Ge": 0.0}, "lowest_empty_state_shares": {"Si": 0.0, "O": 0.42, "Hf": 0.51, "Ac": 0.0, "Ge": 0.07}, "threshold_shift_V": 0.212, "largest_force_left_eV_per_angstrom": 0.117, "dopants": {"Ac": {"effective_coordination_number": 5.79, "oxygen_bond_angstrom": 2.531, "share_of_its_oxygens_on_Si": 0.55, "share_of_its_oxygens_on_Hf": 0.5}, "Ge": {"effective_coordination_number": 4.06, "oxygen_bond_angstrom": 1.776, "share_of_its_oxygens_on_Si": 0.12, "share_of_its_oxygens_on_Hf": 0.82}}, "Si_O_Si_bridges": 42, "oxygens_on_one_Si": 12, "O_O_bonds": 0}, "structure_from_the_learned_potentials": {"cell_angstrom": [10.5, 10.5, 31.0], "elements": "Si O O Si Si Si Si O O Si Si O Si O O O O O O Si O O Si O O O O Si O Si O Si O O O O O O Si O O O Si O Si O Si Si O Si O Si Si O O Si O O O O O O O Si O Si O O O O O O O O O O Hf O O O O O O Hf Hf O Hf Hf Hf Hf O Hf O O Hf Hf Hf O O O O O O Hf Hf O O O O O O O Hf O O Hf O O O O O Hf O Hf O O O O O O O Hf O Hf O Hf Hf O O O Hf O Hf Hf Ac O O O Ge O O O O O O O O Ge Ge Ac Ge O O Ac Ac O", "tags": "1110011111001010100011011001101010001010101110000111001010011011011101011112112112111111121112112111212211211121221112212111221212211211211122111111111111111111111111", "positions_angstrom": [[8.653, 0.256, 13.702], [4.203, 4.372, 11.065], [2.79, 7.874, 12.74], [3.596, 3.694, 6.856], [5.059, 10.08, 8.676], [9.011, 4.453, 11.806], [1.891, 3.175, 14.627], [7.047, 0.237, 13.571], [9.124, 1.78, 13.423], [1.39, 7.304, 12.112], [6.963, 6.134, 8.444], [6.933, 4.547, 8.734], [0.209, 10.049, 11.399], [4.485, 0.013, 5.466], [6.098, 5.93, 11.763], [4.47, 0.942, 7.98], [1.359, 0.615, 11.845], [0.477, 1.61, 8.123], [4.698, 9.013, 7.528], [1.615, 8.083, 7.315], [2.264, 2.779, 13.096], [10.301, 5.859, 9.546], [4.222, 6.594, 6.809], [0.026, 4.094, 11.466], [7.966, 3.55, 10.997], [10.227, 4.294, 7.465], [6.672, 10.283, 8.843], [3.824, 7.319, 13.859], [0.302, 2.949, 14.972], [5.058, 1.201, 6.463], [8.932, 4.341, 13.428], [3.952, 9.093, 6.064], [10.052, 0.001, 9.982], [4.401, 7.62, 5.528], [2.312, 8.982, 6.106], [0.42, 6.954, 7.243], [4.227, 0.9, 17.767], [8.428, 6.353, 7.741], [4.22, 3.178, 9.941], [5.656, 6.439, 7.551], [0.805, 8.553, 11.235], [4.059, 3.789, 8.404], [2.689, 1.527, 12.088], [3.226, 2.074, 10.625], [7.167, 3.218, 9.626], [4.502, 2.638, 6.012], [7.608, 0.792, 7.944], [0.862, 3.185, 7.94], [8.03, 2.126, 8.815], [7.317, 6.836, 11.279], [0.375, 6.89, 13.261], [0.863, 4.953, 10.37], [9.959, 5.845, 7.982], [2.048, 3.235, 6.84], [7.461, 8.134, 12.172], [10.395, 0.1, 8.377], [7.004, 7.128, 9.726], [1.39, 3.783, 9.367], [3.802, 5.15, 6.208], [4.381, 9.688, 10.03], [3.87, 0.734, 12.862], [8.996, 0.065, 7.515], [0.509, 7.618, 16.089], [5.013, 4.918, 12.346], [0.916, 9.347, 8.116], [9.357, 3.055, 14.335], [5.74, 2.556, 10.022], [6.88, 5.716, 14.994], [6.688, 1.162, 6.628], [1.796, 6.032, 11.125], [2.917, 7.122, 7.724], [8.673, 6.01, 11.58], [8.497, 4.26, 18.211], [3.768, 5.476, 20.742], [9.213, 7.618, 21.659], [6.774, 0.366, 25.534], [7.453, 2.564, 17.353], [5.226, 0.201, 19.802], [8.704, 6.143, 23.894], [3.519, 7.907, 21.888], [6.07, 3.258, 18.503], [9.968, 4.102, 23.153], [3.45, 5.839, 17.659], [8.15, 9.829, 17.036], [1.881, 6.089, 16.38], [9.044, 10.079, 20.698], [2.688, 9.286, 20.307], [5.14, 7.09, 20.922], [0.241, 2.458, 22.218], [5.302, 5.943, 24.404], [0.97, 8.617, 21.024], [5.641, 2.415, 22.625], [3.539, 0.072, 21.483], [3.614, 9.534, 24.362], [7.039, 10.426, 20.735], [10.359, 6.041, 22.512], [7.64, 7.721, 23.188], [1.436, 3.742, 20.802], [0.507, 5.979, 20.299], [3.308, 7.169, 15.391], [6.686, 4.944, 25.378], [4.924, 9.148, 16.692], [0.406, 7.644, 23.658], [5.534, 9.985, 24.344], [2.62, 4.913, 19.191], [6.541, 8.569, 21.49], [7.448, 2.809, 23.444], [6.093, 6.305, 22.549], [9.993, 9.465, 18.105], [0.924, 0.721, 21.324], [2.026, 2.606, 23.279], [1.54, 7.941, 18.521], [2.778, 0.678, 23.106], [6.1, 8.014, 24.514], [7.623, 8.117, 16.231], [10.204, 7.705, 19.695], [4.122, 2.788, 21.292], [6.419, 0.398, 22.727], [4.66, 4.23, 23.381], [1.826, 0.13, 19.011], [3.547, 6.674, 24.906], [2.95, 4.209, 22.301], [3.169, 3.091, 18.664], [10.319, 0.786, 19.514], [8.582, 9.4, 23.805], [9.926, 0.934, 23.249], [6.544, 1.966, 20.831], [8.939, 2.53, 25.483], [1.749, 10.304, 16.411], [1.875, 5.769, 22.872], [4.494, 1.42, 23.93], [4.847, 2.169, 19.507], [8.686, 6.937, 18.705], [8.216, 1.059, 24.365], [2.717, 2.227, 15.658], [10.259, 9.49, 22.513], [8.34, 4.186, 24.579], [8.702, 4.962, 20.701], [9.626, 2.454, 20.517], [6.162, 6.117, 19.342], [2.497, 7.802, 23.662], [1.493, 9.733, 23.41], [10.22, 4.083, 19.437], [2.232, 1.525, 17.532], [5.596, 6.854, 16.749], [8.547, 1.172, 18.339], [2.061, 4.722, 15.014], [4.165, 5.769, 13.413], [7.806, 5.552, 19.331], [4.305, 8.379, 19.314], [0.522, 2.328, 18.304], [9.525, 9.943, 12.553], [5.723, 3.093, 15.895], [0.977, 4.98, 17.947], [5.053, 8.353, 13.898], [5.799, 3.719, 13.177], [8.185, 3.251, 15.453], [5.137, 9.73, 18.315], [0.978, 8.956, 17.156], [8.851, 7.477, 14.229], [6.561, 4.048, 14.741], [9.104, 10.08, 15.12], [6.906, 9.401, 18.672], [4.856, 0.702, 15.196], [5.594, 9.694, 11.942], [6.892, 0.777, 16.48]]}, "structure_after_r2SCAN": {"cell_angstrom": [10.5, 10.5, 31.0], "elements": "Si O O Si Si Si Si O O Si Si O Si O O O O O O Si O O Si O O O O Si O Si O Si O O O O O O Si O O O Si O Si O Si Si O Si O Si Si O O Si O O O O O O O Si O Si O O O O O O O O O O Hf O O O O O O Hf Hf O Hf Hf Hf Hf O Hf O O Hf Hf Hf O O O O O O Hf Hf O O O O O O O Hf O O Hf O O O O O Hf O Hf O O O O O O O Hf O Hf O Hf Hf O O O Hf O Hf Hf Ac O O O Ge O O O O O O O O Ge Ge Ac Ge O O Ac Ac O", "tags": "1110011111001010100011011001101010001010101110000111001010011011011101011112112112111111121112112111212211211121221112212111221212211211211122111111111111111111111111", "positions_angstrom": [[8.62, 0.254, 13.678], [4.193, 4.404, 11.046], [2.78, 7.88, 12.715], [3.596, 3.694, 6.856], [5.059, 10.08, 8.676], [9.001, 4.446, 11.809], [1.811, 3.137, 14.635], [7.022, 0.258, 13.518], [9.138, 1.765, 13.398], [1.373, 7.294, 12.11], [6.963, 6.134, 8.444], [6.933, 4.547, 8.734], [0.188, 10.028, 11.394], [4.485, 0.013, 5.466], [6.09, 5.948, 11.77], [4.47, 0.942, 7.98], [1.338, 0.597, 11.812], [0.477, 1.61, 8.123], [4.698, 9.013, 7.528], [1.615, 8.083, 7.315], [2.167, 2.757, 13.098], [10.297, 5.854, 9.543], [4.222, 6.594, 6.809], [0.017, 4.092, 11.462], [7.959, 3.536, 10.999], [10.227, 4.294, 7.465], [6.672, 10.283, 8.843], [3.767, 7.304, 13.865], [0.22, 2.969, 15.02], [5.058, 1.201, 6.463], [8.913, 4.331, 13.43], [3.952, 9.093, 6.064], [10.036, -0.012, 9.976], [4.401, 7.62, 5.528], [2.312, 8.982, 6.106], [0.42, 6.954, 7.243], [4.055, 0.886, 17.82], [8.428, 6.353, 7.741], [4.208, 3.192, 9.947], [5.656, 6.439, 7.551], [0.781, 8.532, 11.225], [4.059, 3.789, 8.404], [2.642, 1.531, 12.079], [3.188, 2.114, 10.633], [7.159, 3.217, 9.628], [4.502, 2.638, 6.012], [7.608, 0.792, 7.944], [0.862, 3.185, 7.94], [8.03, 2.126, 8.815], [7.32, 6.839, 11.28], [0.39, 6.857, 13.279], [0.856, 4.948, 10.372], [9.959, 5.845, 7.982], [2.048, 3.235, 6.84], [7.47, 8.126, 12.183], [10.395, 0.1, 8.377], [6.997, 7.123, 9.726], [1.39, 3.783, 9.367], [3.802, 5.15, 6.208], [4.346, 9.714, 10.016], [3.821, 0.742, 12.848], [8.996, 0.065, 7.515], [0.381, 7.59, 16.14], [4.998, 4.937, 12.336], [0.916, 9.347, 8.116], [9.295, 3.033, 14.332], [5.726, 2.568, 10.018], [6.862, 5.691, 15.018], [6.688, 1.162, 6.628], [1.788, 6.029, 11.119], [2.917, 7.122, 7.724], [8.666, 5.997, 11.568], [8.313, 4.285, 18.209], [3.581, 5.48, 20.765], [8.996, 7.652, 21.685], [6.561, 0.395, 25.548], [7.303, 2.562, 17.338], [5.046, 0.194, 19.86], [8.491, 6.171, 23.908], [3.32, 7.901, 21.911], [5.913, 3.187, 18.511], [9.755, 4.131, 23.167], [3.309, 5.849, 17.666], [8.025, 9.859, 17.022], [1.78, 6.069, 16.359], [8.87, 10.099, 20.698], [2.495, 9.266, 20.31], [4.945, 7.093, 20.936], [0.03, 2.489, 22.233], [5.088, 5.971, 24.418], [0.762, 8.663, 21.046], [5.425, 2.447, 22.642], [3.319, 0.048, 21.516], [3.401, 9.562, 24.376], [6.848, 10.438, 20.758], [10.142, 6.064, 22.522], [7.427, 7.749, 23.202], [1.245, 3.785, 20.807], [0.266, 6.028, 20.323], [3.17, 7.151, 15.367], [6.473, 4.972, 25.392], [4.744, 9.147, 16.742], [0.193, 7.672, 23.672], [5.321, 10.014, 24.358], [2.478, 4.919, 19.179], [6.345, 8.585, 21.508], [7.235, 2.838, 23.458], [5.887, 6.321, 22.569], [9.839, 9.448, 18.128], [0.742, 0.781, 21.359], [1.813, 2.634, 23.293], [1.394, 7.979, 18.604], [2.565, 0.706, 23.121], [5.886, 8.042, 24.528], [7.512, 8.155, 16.234], [9.982, 7.765, 19.72], [3.904, 2.786, 21.314], [6.206, 0.427, 22.741], [4.447, 4.258, 23.395], [1.66, 0.171, 19.062], [3.334, 6.703, 24.92], [2.738, 4.234, 22.316], [3.015, 3.095, 18.671], [10.161, 0.825, 19.532], [8.369, 9.428, 23.819], [9.713, 0.963, 23.263], [6.356, 1.98, 20.86], [8.725, 2.558, 25.498], [1.578, 10.294, 16.461], [1.661, 5.797, 22.886], [4.281, 1.449, 23.944], [4.668, 2.154, 19.533], [8.489, 6.94, 18.735], [8.003, 1.087, 24.379], [2.607, 2.161, 15.66], [10.051, 9.514, 22.543], [8.127, 4.214, 24.593], [8.496, 4.958, 20.733], [9.452, 2.49, 20.514], [5.97, 6.096, 19.376], [2.284, 7.83, 23.676], [1.279, 9.761, 23.424], [10.053, 4.121, 19.439], [2.075, 1.525, 17.554], [5.492, 6.885, 16.726], [8.432, 1.195, 18.312], [2.033, 4.673, 15.037], [4.134, 5.764, 13.411], [7.619, 5.548, 19.355], [4.149, 8.379, 19.354], [0.373, 2.358, 18.314], [9.528, 9.922, 12.568], [5.617, 3.12, 15.889], [0.833, 5.01, 17.964], [5.0, 8.321, 13.987], [5.78, 3.727, 13.147], [8.086, 3.182, 15.416], [4.979, 9.736, 18.352], [0.833, 8.934, 17.198], [8.819, 7.453, 14.264], [6.489, 4.042, 14.735], [9.013, 10.112, 15.133], [6.752, 9.455, 18.678], [4.716, 0.653, 15.201], [5.535, 9.626, 11.964], [6.737, 0.779, 16.492]]}, "run_times": ["melt and quench of 2 cells with the learned potential PET-MAD, 64 runs (166 atoms): 2,563 to 6,130 s each on 4 vCPUs (AMD EPYC, Intel Xeon).", "r²SCAN relaxation, 128 runs (166 atoms): 280 to 3,673 s each on 16 vCPUs (AMD EPYC, Intel Xeon).", "HSE06 single point, 4 runs (166 atoms): 729 to 1,142 s each on 16 vCPUs (AMD EPYC)."]}